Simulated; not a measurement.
{"formula": "TiMnAl", "space_group": "Amm2", "property": "orbital make-up of the electronic states", "method": {"name": "r²SCAN, with Löwdin's projections of the states", "program": "our DFT code", "known_error": "In our tests on 61 crystals, our DFT code and VASP agreed within 0.05 eV on a centre and 1 point on a share nine times in ten, but another choice of orbitals often changes a share by 10 to 60% of itself, and typically moves a centre by 0.1 eV, or by 0.3 for an early metal's d and 0.7 for a metal's p."}, "notes": ["Our DFT code projects the states on free atoms' orbitals, made orthogonal by Löwdin's method, and our own script averages over energy, so counts and shares are approximate.", "A shell's centre is the mean energy of the middle 80% of its filled states, over all its element's atoms, and its marks are the means around their 10% and 90% points. Its count includes its share of the bonds, so a formally empty shell has one too.", "Energies are from the Fermi level, and states are counted down to −12 eV, or −17 for Ti 3d and Al 3p. A shell may have gaps between its marks, so its centre is a mean and needn't be a level. Weight in a distant band can pull a mark far out, and the centre too.", "Densities of states are of both spins, and are converged to about 5%, except beside narrow peaks and in dips. Those at the Fermi level are averaged over about 0.1 eV, so beside a steep edge they take in its tail.", "The rest of the states lies in shells that aren't named, such as most elements' outer s, or in no orbital, as between the atoms. Most metals' empty p shells aren't projected on, so their neighbours' counts and shares take in part of that weight.", "The remaining notes are on the crystal's structure and ground state.", "r²SCAN can give a metal moments that are too large, or that the real one lacks, and can choose the wrong order.", "r²SCAN's large moments on Mn made several metals' volumes over 5% too large in our tests."], "caution": "The crystal's structure or ground state is in some doubt; see the notes after the results.", "values": {"filled_shells": {"Ti 3d": {"electrons_per_atom": 2.9, "centre_eV": -1.4, "lower_mark_eV": -3.7, "upper_mark_eV": -0.3}, "Mn 3d": {"electrons_per_atom": 5.7, "centre_eV": -2.65, "lower_mark_eV": -4.0, "upper_mark_eV": -0.8}, "Al 3p": {"electrons_per_atom": 2.6, "centre_eV": -3.22, "lower_mark_eV": -6.7, "upper_mark_eV": -0.9}}, "states_at_the_fermi_level_per_eV_per_atom": 0.69, "mean_states_per_eV_per_atom_in_ranges_from_the_fermi_level": {"−1.5 to 0 eV": 0.87, "−0.3 to 0 eV": 0.72, "0 to 0.3 eV": 0.69, "0 to 1.5 eV": 0.94}, "shares_at_the_fermi_level_percent": {"Ti 3d": 50, "Mn 3d": 29, "Al 3p": 10, "the rest": 11}, "states_at_the_fermi_level_per_eV_per_atom_of_its_element": {"Ti 3d": 1.02, "Mn 3d": 0.61, "Al 3p": 0.2}}, "structure": {"cell": {"a": 8.218, "b": 5.045, "c": 8.785}, "sites": [["Ti", "4c", 0.1797, 0, 0], ["Ti", "4c", 0.3098, 0, 0.3364], ["Mn", "2a", 0, 0, 0.4971], ["Mn", "2b", 0.5, 0, 0.8383], ["Mn", "4d", 0, 0.2356, 0.2546], ["Al", "4c", 0.2435, 0, 0.6739], ["Al", "4e", 0.5, 0.244, 0.0824]], "relaxed_in": "r²SCAN", "starting_structure": "a calculated one from the Materials Project"}, "ground_state": {"method": "r²SCAN", "program": "our DFT code", "energy_above_hull_meV_per_atom": 56, "magnetic_order": "ferrimagnetic", "kind_of_order_is_decided_in_this_method": false}, "notes_on_the_results": {"notes": ["Within 1.5 eV of the Fermi level the density of states, per eV and atom and averaged over about 0.1 eV, is highest (1.23) at +1.05 eV. Within 1.5 eV of the Fermi level it is lowest (0.60) at −0.40 eV.", "The remaining notes are on the crystal's structure and ground state.", "The magnetic order is undecided, since the lowest states are too close to rank with confidence.", "In its magnetic order, a distortion strains the crystal by up to 1.0% and shifts atoms by up to 0.03 Å, which is averaged out in the structure that is given."]}, "run_times": {"this_property": ["Our DFT code, r²SCAN single point with density of states (12 atoms, 320 k-points, 1,800-point k-mesh for the density of states, spin-polarised): 3.0 min on 16 vCPUs (AMD EPYC)."]}}